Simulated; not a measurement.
{"formula": "BaNi2AsP", "space_group": "I4mm", "property": "band gap", "method": {"name": "HSE06, without phonons or spin–orbit coupling", "program": "dft", "known_error": "In our tests HSE06 closed several narrow gaps, of up to 0.3 eV, and an optical one of 0.75 eV. A zero can also be false where the real crystal has a lower symmetry."}, "values": {"band_gap_eV": 0.0}, "structure": {"cell": {"a": 3.983, "c": 12.095}, "sites": [["Ba", "2a", 0, 0, 0], ["Ni", "4b", 0, 0.5, 0.2409], ["As", "2a", 0, 0, 0.3423], ["P", "2a", 0, 0, 0.6578]], "relaxed_in": "r²SCAN", "starting_structure": "a calculated one from the Open Quantum Materials Database"}, "ground_state": {"method": "r²SCAN", "program": "dft", "energy_above_hull_meV_per_atom": 66, "band_gap_eV": 0.0, "magnetic_order": "none"}, "run_times": {"this_property": ["HSE06 single point with band energies (5 atoms, 147 k-points, bands at 10 k-points): 18 s on 16 vCPUs (AMD EPYC)."]}}